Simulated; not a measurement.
{"title": "Dissociative adsorption, on bare GaAs(110): Hf(NMe₂)₄ dissociates at its bond to NMe₂", "sort": "dissociative adsorption", "process": "Steps of this sort occur in chemical vapour and atomic layer deposition. These molecules and this surface are one of many combinations that were calculated for comparison, and need not be a working process.", "equation": "Hf(NMe₂)₄ → Hf(NMe₂)₃* + NMe₂*", "notation": "A star marks what is bound to the surface. NMe₂ is dimethylamido.", "surface": "bare GaAs(110)", "molecules": ["Hf(NMe₂)₄, tetrakis(dimethylamido)hafnium (TDMAH)"], "series": [{"series": "on several surfaces: Hf(NMe₂)₄ dissociates at its bond to NMe₂", "what_changes": "the surface", "here": "bare GaAs(110)"}, {"series": "on bare GaAs(110): M(NMe₂)₄ dissociates at its bond to NMe₂", "what_changes": "the central atom M", "here": "Hf"}, {"series": "on bare GaAs(110): HfL₄ dissociates at its bond to L", "what_changes": "the ligand L", "here": "NMe₂"}], "method": {"slab": "The slab was cut from the bulk crystal, with 5 atomic layers and a bare, relaxed back. The lowest 2 are held. The cell has r²SCAN+rVV10's own lattice constants. For this record DFT relaxed all but the 24 held atoms of the slab's 60 (Ga₃₀As₃₀), in a periodic cell of 11.98 by 11.30 Å at 90° (1.35 nm²) that is 27.5 Å high.", "dft": "Plane-wave PAW DFT in our DFT code, with a cutoff of 510 eV (around which the plane waves fade out), a 2×2 mesh of k-points shifted from Γ by 0.5 and 0.5 of a step, Gaussian smearing of 0.01 eV and a dipole correction. Each gas is one molecule in a box, at the same cutoff. Structures were converged on r²SCAN+rVV10's own forces, to 0.03 eV/Å unless a doubt says otherwise, by our optimiser, in which a learned potential only chooses the next point. Each energy is then a single point with a search for lower electronic states, magnetic ones included. The values in HSE06-D3(BJ), rev-vdW-DF2, RPBE and ωB97M-V are such single points on r²SCAN+rVV10's structures, and not those methods' own minima or saddles. RPBE has no dispersion term, so can put a state that dispersion binds, as it does a large adsorbed molecule, far too high.", "search": "Paths were searched with the potential PET-MAD (PET-MAD-S 1.6, learned from r²SCAN without spin), with D3(BJ) added. From 4 choices of reacting atoms it relaxed 224 poses with the bonds half made, tried to climb from 36 of them to saddles, and drove the bonds from 20 other starts, and found 13 paths, repeats included. The choices were of these sorts: with the molecule's Hf brought to an As atom bonded to three Ga, and its N to a Ga atom bonded to three As, across the bond between those; with the molecule's Hf brought to an As atom bonded to four Ga, and its N to a Ga atom bonded to three As, across the bond between those. A second learned potential made 162 further searches for saddles and relaxed 200 poses of the adsorbed gas. The path that is given began as the second potential's proposal. 3 of the lowest paths were then tried in DFT. The record gives one that runs downhill from the gas if there is one, and otherwise the lowest, preferring those without side reactions. Each saddle has a negative curvature in DFT, and was followed down on both sides. A lower path, or another reaction altogether, may exist. Any barrier between the gas and the path's start wasn't searched for in DFT.", "zero_point_terms": "They are harmonic, from the vibrations of 19 atoms at and around the reacting bonds, with all the others held. Each is for r²SCAN+rVV10's own states, and needn't suit a method whose value is between others. None is given for a value whose free molecule isn't wholly among those atoms.", "warnings": "The optimiser's points go through the program's interface for dynamics, which can warn of a trajectory's energy whenever the search jumps to an unrelated structure. A real change of electronic state at a given structure shows against its single point, and is then listed as a doubt."}, "known_errors": ["This sort of step missed our check against measurements. Against 2 measured activation energies of water's and methanol's sticking on Si(001), with zero-point terms added, r²SCAN+rVV10 was off by 0.45 eV on average (123% of their mean size), and too low in each. On the same structures the error was 0.27 eV (74%) in HSE06-D3(BJ), 0.33 eV (92%) in rev-vdW-DF2, 0.15 eV (40%) in RPBE. An apparent activation energy of sticking is only a rough measure of the saddle's energy from the gas. No precursor was checked.", "In 97 random steps of this kind, searched with one potential, a second search with twice the tries found a path more than 0.1 eV lower, or one with no barrier, in 16, where barriers averaged 0.9 eV. Three slower ones hadn't ended, and neither search can find a mechanism that wasn't among its routes.", "On our structures, mostly of non-metals, VASP's single points repeated 133 of r²SCAN+rVV10's barriers to 0.008 eV on average (1% of their mean size), and 159 reaction energies to 0.012 eV (1%). A finer k-mesh moved such values by under 0.01 eV on average (under 1%), and by 0.17 eV at most.", "Energies are electronic ones, extrapolated to no smearing, with no zero-point, thermal or entropy terms and no spin–orbit coupling. They hold for this slab and coverage, and the slab's size wasn't varied for this case."], "doubts": ["Some of these results are doubtful; see the notes after them."], "reacting_bonds": {"site_and_mechanism": "with the molecule's Hf brought to an As atom bonded to three Ga, and its N to a Ga atom bonded to three As, across the bond between those", "bonds_to_form": ["Hf61–As60", "N63–Ga50"], "bonds_to_break": ["Hf61–N63"], "bonds_free_to_break_or_stay": ["As60–Ga50"]}, "outcome": "One saddle was found on the path.", "values": [{"quantity": "barrier", "definition": "The energy of the saddle less that of the adsorbed complex. The path itself starts 0.34 eV above the latter, and no barrier between those two was calculated.", "eV": {"r²SCAN+rVV10": 0.93, "HSE06-D3(BJ)": 0.86, "rev-vdW-DF2": 0.71, "RPBE": 0.18, "ωB97M-V": 1.01}, "agreement": "The slab's 4 methods with dispersion span 0.30 eV, or 32% of r²SCAN+rVV10's value.", "zero_point_term_to_add_eV": {"r²SCAN+rVV10": -0.03}}, {"quantity": "saddle's energy from the gas", "definition": "The energy of the saddle less that of the reactants apart. It's negative where the saddle lies below the gas's level.", "eV": {"r²SCAN+rVV10": -1.12, "HSE06-D3(BJ)": -1.41, "rev-vdW-DF2": -0.75, "RPBE": 1.05, "ωB97M-V": -1.21}, "agreement": "The slab's 4 methods with dispersion agree on the sign, and span 0.66 eV, or 59% of r²SCAN+rVV10's value. RPBE, without dispersion, has the opposite sign to r²SCAN+rVV10."}, {"quantity": "reverse barrier", "definition": "The energy of the saddle less that of the path's end.", "eV": {"r²SCAN+rVV10": 0.09, "HSE06-D3(BJ)": 0.12, "rev-vdW-DF2": 0.1, "RPBE": 0.11, "ωB97M-V": 0.1}, "agreement": "The slab's 4 methods with dispersion span 0.03 eV.", "zero_point_term_to_add_eV": {"r²SCAN+rVV10": 0.0}}, {"quantity": "largest rise", "definition": "Each method's own largest rise from one state to a later one, between the reactants and the products, among the states that it calculated. In r²SCAN+rVV10 it's from the adsorbed complex to the saddle.", "eV": {"r²SCAN+rVV10": 0.93, "HSE06-D3(BJ)": 0.86, "rev-vdW-DF2": 0.71, "RPBE": 1.05, "ωB97M-V": 1.01}, "agreement": "The slab's 4 methods with dispersion span 0.30 eV, or 32% of r²SCAN+rVV10's value.", "zero_point_term_to_add_eV": {"r²SCAN+rVV10": -0.03}}, {"quantity": "adsorption energy", "definition": "The energy of the adsorbed complex less that of the reactants apart. It's negative where the gas binds, before it reacts. Only places near the reacting sites were searched.", "eV": {"r²SCAN+rVV10": -2.05, "HSE06-D3(BJ)": -2.27, "rev-vdW-DF2": -1.46, "RPBE": 0.86, "ωB97M-V": -2.22}, "agreement": "The slab's 4 methods with dispersion agree on the sign, and span 0.81 eV, or 40% of r²SCAN+rVV10's value. RPBE, without dispersion, has the opposite sign to r²SCAN+rVV10."}, {"quantity": "reaction energy", "definition": "The energy of the path's end less that of the reactants apart. It's negative where the step releases energy. The product is the minimum in which this path ends, and may not be the lowest.", "eV": {"r²SCAN+rVV10": -1.21, "HSE06-D3(BJ)": -1.53, "rev-vdW-DF2": -0.85, "RPBE": 0.94, "ωB97M-V": -1.32}, "agreement": "The slab's 4 methods with dispersion agree on the sign, and span 0.68 eV, or 56% of r²SCAN+rVV10's value. RPBE, without dispersion, has the opposite sign to r²SCAN+rVV10."}, {"quantity": "reaction energy to the lowest product found", "definition": "The same equation's energy, to the lowest product of a separate search over sites and conformers, which a learned potential proposed and DFT relaxed. No path to that product was calculated. This case's series take this value. Its route or site, before it relaxed: with the molecule's Hf brought to an As atom bonded to three Ga, and its N to a Ga atom bonded to three As, across the bond between those. In it Ga50 is bonded to N63, As56, As44 and As60; As60 is bonded to Ga54, Ga37, Ga50 and Hf61; Hf61 is bonded to N90, N81, N72, As60 and As58; N63 is bonded to C62, C64 and Ga50. It's the lower of the two in r²SCAN+rVV10, but in RPBE the product of the plain reaction energy lies lower.", "eV": {"r²SCAN+rVV10": -1.67, "HSE06-D3(BJ)": -1.99, "rev-vdW-DF2": -1.16, "RPBE": 1.07, "ωB97M-V": -1.8}, "agreement": "The slab's 4 methods with dispersion agree on the sign, and span 0.83 eV, or 50% of r²SCAN+rVV10's value. RPBE, without dispersion, has the opposite sign to r²SCAN+rVV10."}], "notes": ["No rate is given, since the barrier or the vibrations that were calculated don't support one."], "states": {"about": "All of these are r²SCAN+rVV10's, unless a key names another method. An atom's number is its place in the cell, and a bonded neighbour is any atom within about 1.3 times the sum of the covalent radii, which at a saddle can be a mere contact. Energies count from the surface before the step, with any arriving gas far away. An imaginary wavenumber is from DFT's curvature along a direction that the optimiser's model gave, so its size is a lower limit. A slab's gap and edges are those of the whole thin slab at its k-points, surface states and underside included, so they aren't the material's own. Those points omit Γ, so they can overstate even the slab's gap, and serve only to compare states. Where a molecule has no bound empty level, its LUMO is a state of its box. The dipole is the whole cell's, and is positive where its positive end is on top.", "in_order": [{"state": "the surface before the step", "is": "a minimum", "lengths_Å": {"As60–Ga50": 2.42}, "bonded_neighbours_Å": {"Ga50": "As44 2.41, As60 2.42, As56 2.42", "As60": "Ga50 2.42, Ga54 2.42, Ga37 2.47"}, "bader_charges_e": {"Ga50": 0.68, "As60": -0.63}, "gap_eV": {"r²SCAN+rVV10": 1.69, "HSE06-D3(BJ)": 2.03}, "band_edges_from_the_vacuum_eV": {"r²SCAN+rVV10": {"highest_filled": -5.54, "lowest_empty": -3.85}, "HSE06-D3(BJ)": {"highest_filled": -5.7, "lowest_empty": -3.67}}, "dipole_e_Å": 0.0}, {"state": "the arriving gas", "is": "a molecule of HfC₈H₂₄N₄", "lengths_Å": {"Hf61–N63": 2.03}, "bonded_neighbours_Å": {"Hf61": "N90 2.03, N63 2.03, N72 2.03, N81 2.04", "N63": "C64 1.44, C62 1.45, Hf61 2.03"}, "bader_charges_e": {"Hf61": 2.4, "N63": -1.27}, "homo_lumo_gap_eV": {"r²SCAN+rVV10": 4.44, "HSE06-D3(BJ)": 4.79}}, {"state": "the adsorbed complex", "is": "a minimum off the path, the lowest that was found with the gas whole, which may lie at another site", "energy_eV": -2.05, "lengths_Å": {"Hf61–N63": 2.17, "N63–Ga50": 2.07, "Hf61–As60": 2.85}, "bonded_neighbours_Å": {"Ga50": "N63 2.07, As56 2.42, As60 2.48, As44 2.49", "As60": "Ga37 2.41, Ga54 2.45, Ga50 2.48, Hf61 2.85", "Hf61": "N81 2.01, N72 2.05, N63 2.17, N90 2.22, C64 2.77, C91 2.84, As60 2.85", "N63": "C64 1.46, C62 1.47, Ga50 2.07, Hf61 2.17"}, "bader_charges_e": {"Ga50": 0.88, "As60": -0.96, "Hf61": 2.37, "N63": -1.28, "sum over the atoms from the gas": 0.11}, "gap_eV": {"r²SCAN+rVV10": 1.66, "HSE06-D3(BJ)": 2.02}, "dipole_e_Å": 0.93, "other_bonds_since_the_reactants": "Ga54–N90 formed"}, {"state": "the path's start", "is": "a minimum", "energy_eV": -1.71, "lengths_Å": {"Hf61–As60": 2.97, "N63–Ga50": 2.03, "Hf61–N63": 2.25, "As60–Ga50": 2.46}}, {"state": "the saddle", "is": "a saddle", "energy_eV": -1.12, "lengths_Å": {"Hf61–As60": 2.75, "N63–Ga50": 1.89, "Hf61–N63": 3.47, "As60–Ga50": 2.5}, "angles_deg": {"N63–Hf61–As60": 63, "Ga50–As60–Hf61": 100, "Hf61–N63–Ga50": 93, "As60–Ga50–N63": 98}, "imaginary_wavenumber_per_cm": 31, "bonded_neighbours_Å": {"Ga50": "N63 1.89, As56 2.44, As44 2.50, As60 2.50", "As60": "Ga54 2.42, Ga37 2.46, Ga50 2.50, Hf61 2.75", "Hf61": "N72 2.00, N81 2.01, N90 2.02, As60 2.75, C71 2.83", "N63": "C64 1.44, C62 1.45, Ga50 1.89"}, "bader_charges_e": {"Ga50": 1.03, "As60": -1.0, "Hf61": 2.29, "N63": -1.23, "sum over the atoms from the gas": 0.07}, "gap_eV": {"r²SCAN+rVV10": 1.55, "HSE06-D3(BJ)": 2.05}, "dipole_e_Å": 0.67}, {"state": "the path's end", "is": "a minimum", "energy_eV": -1.21, "lengths_Å": {"Hf61–As60": 2.76, "N63–Ga50": 1.87, "Hf61–N63": 4.33, "As60–Ga50": 2.55}, "bonded_neighbours_Å": {"Ga50": "N63 1.87, As56 2.44, As44 2.51, As60 2.55", "As60": "Ga54 2.42, Ga37 2.48, Ga50 2.55, Hf61 2.76", "Hf61": "N72 1.99, N90 2.00, N81 2.01, As60 2.76, C71 2.86", "N63": "C64 1.44, C62 1.44, Ga50 1.87"}, "bader_charges_e": {"Ga50": 1.05, "As60": -0.99, "Hf61": 2.27, "N63": -1.24, "sum over the atoms from the gas": 0.06}, "gap_eV": {"r²SCAN+rVV10": 1.35, "HSE06-D3(BJ)": 1.97}, "dipole_e_Å": 0.7}]}, "structures": {"about": "Positions in Å of the reacting groups and the atoms that hold them, with the vacuum along +z. The slab is periodic in its plane, so two bonded atoms may be printed a cell apart. The minima and saddles are r²SCAN+rVV10's.", "the path's start": "Ga37 2.00 8.46 12.22; As44 4.01 4.26 12.37; Ga50 4.09 5.97 14.19; Ga54 -0.03 6.04 13.76; As56 6.08 7.37 14.39; As60 1.98 7.23 14.31; Hf61 2.44 6.60 17.18; C62 5.25 5.14 16.80; N63 3.96 5.33 16.12; C64 3.23 4.05 16.15; H65 5.08 4.72 17.80; H66 5.89 4.46 16.24; H67 5.77 6.10 16.91; H68 3.85 3.24 15.76; H69 2.34 4.10 15.52; H70 2.93 3.77 17.17; C71 4.21 6.84 19.70; N72 3.17 6.09 19.02; C73 2.74 4.96 19.81; H74 5.10 6.22 19.87; H75 4.51 7.71 19.12; H76 3.87 7.20 20.68; H77 1.91 4.44 19.32; H78 2.41 5.27 20.81; H79 3.55 4.23 19.95; C80 3.79 9.23 16.86; N81 2.55 8.63 17.27; C82 1.46 9.57 17.25; H83 4.61 8.49 16.81; H84 4.12 10.03 17.55; H85 3.71 9.67 15.85; H86 0.52 9.09 17.52; H87 1.63 10.41 17.93; H88 1.33 9.99 16.24; C89 -0.18 4.76 16.84; N90 0.57 5.87 17.38; C91 -0.15 6.51 18.47; H92 0.31 4.34 15.95; H93 -0.27 3.93 17.56; H94 -1.19 5.05 16.56; H95 -0.41 5.79 19.26; H96 0.46 7.29 18.94; H97 -1.08 6.98 18.12", "the saddle": "Ga37 2.00 8.49 12.24; As44 4.02 4.27 12.32; Ga50 4.16 5.77 14.31; Ga54 -0.06 6.00 13.76; As56 6.05 7.32 14.43; As60 2.04 7.09 14.27; Hf61 1.71 7.56 16.96; C62 5.22 4.87 16.87; N63 4.04 5.13 16.08; C64 2.98 4.23 16.48; H65 5.01 5.01 17.94; H66 5.59 3.83 16.75; H67 6.03 5.55 16.59; H68 3.29 3.18 16.47; H69 2.13 4.31 15.79; H70 2.63 4.46 17.50; C71 4.34 8.09 17.83; N72 3.15 7.45 18.34; C73 3.26 7.01 19.71; H74 5.20 7.41 17.79; H75 4.19 8.44 16.80; H76 4.62 8.97 18.43; H77 2.33 6.53 20.03; H78 3.47 7.85 20.39; H79 4.08 6.28 19.83; C80 1.75 10.53 18.04; N81 1.21 9.49 17.19; C82 0.02 9.92 16.51; H83 2.63 10.18 18.57; H84 1.01 10.86 18.78; H85 2.03 11.42 17.45; H86 -0.41 9.12 15.89; H87 -0.76 10.27 17.20; H88 0.24 10.78 15.84; C89 -0.36 5.27 17.32; N90 0.04 6.63 17.63; C91 -0.97 7.28 18.45; H92 0.34 4.79 16.64; H93 -0.42 4.65 18.23; H94 -1.35 5.26 16.85; H95 -1.15 6.71 19.37; H96 -0.66 8.29 18.73; H97 -1.93 7.35 17.91", "the path's end": "Ga37 2.01 8.44 12.29; As44 4.01 4.29 12.33; Ga50 4.25 5.74 14.37; Ga54 -0.03 5.99 13.77; As56 6.08 7.36 14.43; As60 2.06 7.05 14.34; Hf61 1.34 7.87 16.88; C62 5.59 4.68 16.73; N63 4.35 4.88 16.03; C64 3.32 3.99 16.50; H65 5.45 4.84 17.82; H66 5.99 3.66 16.61; H67 6.35 5.39 16.40; H68 3.62 2.93 16.43; H69 2.41 4.10 15.91; H70 3.08 4.19 17.55; C71 4.09 8.06 17.65; N72 2.86 7.41 18.07; C73 3.03 6.60 19.25; H74 4.86 7.34 17.38; H75 3.92 8.68 16.75; H76 4.48 8.73 18.43; H77 2.09 6.10 19.50; H78 3.33 7.21 20.11; H79 3.80 5.83 19.11; C80 1.72 10.81 18.00; N81 1.01 9.82 17.21; C82 -0.24 10.34 16.71; H83 2.66 10.40 18.37; H84 1.12 11.13 18.86; H85 1.95 11.70 17.40; H86 -0.76 9.60 16.07; H87 -0.93 10.62 17.52; H88 -0.09 11.25 16.11; C89 -0.13 5.42 17.44; N90 -0.24 6.86 17.57; C91 -1.51 7.26 18.15; H92 0.85 5.14 17.02; H93 -0.22 4.91 18.41; H94 -0.90 5.01 16.77; H95 -1.64 6.81 19.14; H96 -1.56 8.34 18.25; H97 -2.35 6.94 17.52"}, "notes_on_the_results": {"doubts": ["At the saddle none of the step's own bonds is clearly forming or breaking: each is either well beyond a bond's length or little changed by the unstable mode, in which H67 moves most. So it's either a very loose saddle or that of another motion on the way, such as a group's turning. Values that rest on it are this path's, and a better path may lie lower."]}, "run_times": ["search for the step's paths with the learned potential PET-MAD and D3(BJ) (97 atoms): 4,752 s on 16 vCPUs (AMD EPYC).", "first guesses at the step's saddles with the learned potential PET-MAD and D3(BJ) (97 atoms): 363 s on 16 vCPUs (AMD EPYC).", "searches for saddles and their ends with a learned potential, and not DFT, 3 runs (97 atoms): 31 to 377 s each on one shared H100.", "turning groups about their bonds, with no energies: 2 s on 4 vCPUs (Intel Xeon).", "relaxations with a learned potential, and not DFT, 2 runs (97 atoms): 27 to 76 s each on one shared H100.", "checks of the proposed structures with the learned potential PET-MAD and D3(BJ), 2 runs (97 atoms): 16 to 185 s each on 8 vCPUs (AMD EPYC, Intel Xeon).", "r²SCAN+rVV10 relaxation in our DFT code, with the learned potential PET-MAD choosing the steps, 9 runs (60 to 97 atoms): 98 to 312 s each on 16 vCPUs (AMD EPYC, Intel Xeon).", "r²SCAN+rVV10 single point in our DFT code, with a search for lower electronic states, 12 runs (60 to 97 atoms): 167 to 286 s each on 16 vCPUs (AMD EPYC, Intel Xeon).", "r²SCAN+rVV10 relaxation of a molecule in our DFT code, with the learned potential PET-MAD choosing the steps (37 atoms): 147 s on 16 vCPUs (AMD EPYC).", "r²SCAN+rVV10 single point of a molecule in our DFT code, with a search for lower electronic states (37 atoms): 45 s on 16 vCPUs (AMD EPYC).", "r²SCAN+rVV10 search for saddles and their ends in our DFT code, with the learned potential PET-MAD choosing the steps (97 atoms): 1,301 s on 16 vCPUs (AMD EPYC).", "search for the lowest product with the learned potential PET-MAD and D3(BJ) (97 atoms): 413 s on 16 vCPUs (AMD EPYC).", "rev-vdW-DF2 single point in our DFT code, with a search for lower electronic states, 2 runs (60 to 97 atoms): 87 to 103 s each on 16 vCPUs (AMD EPYC).", "RPBE single point in our DFT code, with a search for lower electronic states, 2 runs (60 to 97 atoms): 94 to 103 s each on 16 vCPUs (AMD EPYC).", "HSE06-D3(BJ) single point in our DFT code, with a search for lower electronic states, 2 runs (60 to 97 atoms): 18 to 22 s each on one H200.", "ωB97M-V single point in our DFT code, with a search for lower electronic states, 2 runs (60 to 97 atoms): 56 to 69 s each on one H200.", "rev-vdW-DF2 single point of a molecule in our DFT code, with a search for lower electronic states (37 atoms): 27 s on 16 vCPUs (AMD EPYC).", "RPBE single point of a molecule in our DFT code, with a search for lower electronic states (37 atoms): 30 s on 16 vCPUs (Intel Xeon).", "HSE06-D3(BJ) single point of a molecule in our DFT code, with a search for lower electronic states (37 atoms): 12 s on one H200.", "ωB97M-V single point of a molecule in our DFT code, with a search for lower electronic states (37 atoms): 19 s on one H200.", "rev-vdW-DF2 single points on 3 structures in our DFT code, with a search for lower electronic states (97 atoms): 322 s on 16 vCPUs (AMD EPYC).", "RPBE single points on 3 structures in our DFT code, with a search for lower electronic states (97 atoms): 276 s on 16 vCPUs (AMD EPYC).", "HSE06-D3(BJ) single points on 3 structures in our DFT code, with a search for lower electronic states (97 atoms): 66 s on one H200.", "ωB97M-V single points on 3 structures in our DFT code, with a search for lower electronic states (97 atoms): 200 s on one H200.", "r²SCAN+rVV10 force constants by finite differences in our DFT code, 5 runs (37 to 97 atoms): 773 to 7,675 s each on 16 vCPUs (AMD EPYC, Intel Xeon)."]}